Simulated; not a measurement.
{"formula": "Mo2O3", "space_group": "R-3c", "property": "effective masses", "method": {"name": "r²SCAN+U without spin–orbit coupling or phonons, as the bare bands' conductivity masses, averaged over each edge's carriers at 300 K", "program": "The DFT code and BoltzTraP2 26.3.1"}, "notes": ["A carrier's mass is the harmonic mean over directions.", "The distance to the next band is the least at one k-point, among the states within 0.1 eV of the edge.", "The moments are held in their order, which a real crystal may have lost at 300 K. Another order, even of nearly the same energy, can halve or double a heavy mass.", "These masses can depend strongly on the U, and with the same U two codes differed by a quarter in one of our tests. Real carriers in such a crystal may hop as small polarons, which are left out.", "Coordinates of k are in the reciprocal axes of the conventional cell.", "The remaining notes are on the crystal's structure and ground state.", "The gap in r²SCAN+U may be too narrow, but a U on Mo or W can also open a gap in a crystal that is really a metal.", "r²SCAN+U can choose the wrong magnetic order, or give one to a crystal that really has none."], "caution": "Some of these results are doubtful; see the notes after them.", "values": {"electron_mass_mₑ": 2.1, "electron_masses_by_direction_mₑ": {"in the ab plane": 2.4, "along c": 1.6}, "electron_density_of_states_mass_mₑ": 5.8, "effective_density_of_conduction_states_at_300_K_per_cm3": 3.5e+20, "conduction_bottom_at": "near k = (0.03, 0.04, 0.7)", "distance_to_the_next_conduction_band_of_its_spin_eV": 0.0, "hole_mass_mₑ": 3.5, "hole_masses_by_direction_mₑ": {"in the ab plane": 4.0, "along c": 2.8}, "hole_density_of_states_mass_mₑ": 11, "effective_density_of_valence_states_at_300_K_per_cm3": 9.3e+20, "valence_top_at": "zone-boundary point k = (0, 0.5, 1)", "distance_to_the_next_valence_band_of_its_spin_eV": 0.09}, "structure": {"cell": {"a": 5.293, "c": 14.885}, "sites": [["Mo", "12c", 0, 0, 0.1546], ["O", "18e", 0.3099, 0, 0.25]], "relaxed_in": "r²SCAN+U (U = 2.7 eV on Mo)", "starting_structure": "a calculated one from the Open Quantum Materials Database"}, "ground_state": {"method": "r²SCAN+U", "program": "dft", "energy_above_hull_meV_per_atom": 0, "magnetic_order": "antiferromagnetic"}, "notes_on_the_results": {"notes": ["HSE06 puts the valence top near k = (0, 0.35, 0.8), so the holes' masses may differ from these.", "The remaining notes are on the crystal's structure and ground state.", "The crystal's relaxation moved far from the starting structure.", "The lowest calculated mixture of competing phases rests on the fitted energy of Mo, with which that metal's compounds are usually off by 0.1 eV for each of its atoms, and seldom by over 0.3. Alloys and other metal-rich compounds of Mo are left out in r²SCAN+U, and one of them might lower the mixture.", "A U works against bonds between atoms of Mo or W, and favours moments in their place: in our tests with r²SCAN, it removed the pairs of MoO₂'s measured structure, and took the real La₂Mo₂O₇ from 9 to 67 meV per atom above the hull. Here such atoms have moments and lie near enough to bond, so those moments, the structure and any gap may be false, and the crystal may seem more stable than it is."], "on_the_method": {"known_error": "We have no test on magnets or on bands as narrow as its holes', whose masses depend strongly on the functional and the U, and whose real carriers often hop as small polarons."}}, "run_times": {"this_property": ["r²SCAN+U single point with band energies, 5 runs (10 atoms, 7×7×7 k-mesh, spin-polarised): from 6 s (bands at 55 k-points) to 26 s (bands at 320 k-points) on 16 vCPUs (AMD EPYC), summing to 80 s.", "r²SCAN+U single point with band energies, 2 runs (10 atoms, 7×7×7 k-mesh, spin-polarised): 18 s (bands at 21 k-points) and 18 s (bands at 2 k-points) on 4 vCPUs.", "BoltzTraP2, band interpolation and Boltzmann transport (10 atoms, 14 bands, 577 irreducible k-points): 39 s on 4 vCPUs (AMD EPYC).", "Together these used 26 vCPU-minutes."]}}